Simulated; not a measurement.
{"formula": "Ra2GdNpO6", "space_group": "Fm-3m", "property": "magnetic ordering temperature, exchange couplings and magnons", "method": {"name": "r²SCAN+U (U = 1 eV on Np) fit to collinear orders' energies, with a classical Monte Carlo", "program": "The DFT code and UppASD 6.0.2", "known_error": "Our tests had too few crystals with such spins to give its error."}, "notes": ["These values belong to the calculated collinear order, which may well not be the real one, and another order would have others.", "The couplings are from the energies of collinear orders, with the relaxed crystal held. 11 runs were made, in cells of up to 20 atoms. The k-meshes have 32 to 64 points. The order's distortion, which is averaged out of the structure, is left out of these runs too. It lowers the calculated order, so the model can understate that order's stability and its ordering temperature.", "The Curie–Weiss temperature is much rougher than an ordering temperature, and can have the wrong sign where couplings compete.", "The model leaves out the spins' dipolar energy, which matters where they order at a few kelvin.", "With a U the couplings and magnons may still be too strong. Classical spins order too low, which can hide that in the temperature.", "The remaining notes are on the crystal's structure and ground state.", "Nearly all the compounds of Ra from which the hull is built are copies of like elements' compounds, so a missing competing phase is likelier than usual.", "The ground state's moments on neptunium are the spins alone, without the orbital moments that spin–orbit coupling brings. The real moments on neptunium, and their order, may be quite different, or they may vanish.", "With spin–orbit coupling a gap in r²SCAN+U is usually too narrow, so it needn't be nearer the real one than the gap without.", "r²SCAN+U can choose the wrong magnetic order, or give one to a crystal that really has none."], "caution": "Some of these results are doubtful; see the notes after them.", "structure": {"cell": {"a": 8.851}, "sites": [["Ra", "8c", 0.25, 0.25, 0.25], ["Gd", "4a", 0, 0, 0], ["Np", "4b", 0.5, 0.5, 0.5], ["O", "24e", 0.2576, 0, 0]], "relaxed_in": "r²SCAN+U (U = 1 eV on Np)", "starting_structure": "a guess, made by putting other elements into another crystal's structure, with its cell estimated from like compounds, by learned potentials and a fit to DFT's volumes"}, "values": {"curie_temperature_K": null}, "ground_state": {"method": "r²SCAN+U", "program": "dft", "energy_above_hull_meV_per_atom": 0, "magnetic_order": "ferromagnetic", "kind_of_order_is_decided_in_this_method": false}, "notes_on_the_results": {"notes": ["Because of the f moments of Np, none of the figures below is given as a value.", "They are fitted to E = −Σ J e·e over pairs of unit vectors, so a positive J favours parallel spins. There are 6 couplings, out to 8.9 Å, which take in those of longer bonds. Of the couplings, 2 are too small to tell from none, and taken as none. The fit misses the energies by 0.00 meV per spin, where those energies span 1.7 meV per spin. The spins are Gd 7.0 and Np 2.0 μB, by the orders' net moments. Spin–orbit coupling is left out, and the functional describes the f moments of Np badly, so what follows may be far from the truth.", "The chief couplings in meV, each with the first atom's number of such neighbours: Gd–Np +0.28 (6 at 4.43 Å), 0.00 (8 at 7.67 Å); Gd–Gd −0.03 (12 at 6.26 Å); Np–Np −0.19 (6 at 8.85 Å).", "All of one atom's couplings add up to: Gd +1.25, Np +0.53 meV.", "Cooled in UppASD, the model ends in a spiral with a period of about 20 Å, 0.09 meV per spin below this order. That gain is 17.1% of the cooled state's energy. In that state the Gd–Np pairs at 4.43 Å that are parallel in this order have a mean cosine of +0.69, and the Np–Np pairs at 8.85 Å that are parallel in this order have a mean cosine of −0.04.", "In a classical Monte Carlo (UppASD) the cooled state orders at 1.3 K, against 4.4 K in mean field. That state isn't the collinear order that was calculated. The Curie–Weiss temperature is +1.6 K for these classical spins.", "With the same couplings, quantum spins that all had one S would have mean-field and Curie–Weiss temperatures (S + 1)/S times as large as these classical ones. But the model's moments differ in size, and if the real spins do too, no such factor holds.", "The remaining notes are on the crystal's structure and ground state.", "The magnetic order is undecided, since the lowest states are too close to rank with confidence.", "The gap depends on the order: in r²SCAN+U and on the same k-points, another state, with opposed spins and no net moment, has a gap that is 0.21 eV wider.", "An order of the f orbitals strains the crystal by up to 0.3% and shifts atoms by up to 0.01 Å, which is averaged out in the structure that is given."]}, "run_times": {"this_property": ["r²SCAN+U single point, 11 runs (spin-polarised): from 40 s (10 atoms, 4×4×4 k-mesh) to 3.0 min (20 atoms, 32 k-points) on 4 vCPUs (Intel Xeon), summing to 24 min.", "UppASD, classical Heisenberg Monte Carlo temperature scan with the model's ground state (2 spins and 23 couplings per cell, supercells of some thousands of spins): 32 s on 16 vCPUs (AMD EPYC).", "Together these used 1.8 vCPU-hours."]}}